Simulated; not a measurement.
{"formula": "CdGaAlTeS3", "space_group": "P1", "property": "refractive index and optical absorption", "method": {"name": "r²SCAN+rVV10 by independent particles, moved to HSE06's gap, without excitons, local fields, phonons or spin–orbit coupling", "program": "dft", "known_error": "In our tests on 54 crystals with direct gaps over 1.2 eV, it missed the refractive index measured below the gap by 3% on average, while Abbe numbers were about a quarter too high, and absorption near the edge was often only half the measured."}, "notes": ["If p, d or f levels of Te form a band edge, spin–orbit coupling mixes them, which can shrink the spread between polarisations.", "The onsets share the error of HSE06's gap. In our tests on 150 semiconductors to which it gave 1 to 4 eV, HSE06 missed the measured gap by 0.3 eV on average, and was up to about 1 eV too narrow in ionic ones.", "The remaining notes are on the crystal's structure and ground state.", "The gap in r²SCAN+rVV10 is typically 20 to 30% too narrow, by our tests."], "caution": "Some of these results are doubtful; see the notes after them.", "structure": {"cell": {"a": 5.653, "b": 5.834, "c": 6.497, "alpha": 113.59, "beta": 114.11, "gamma": 92.06}, "sites": [["Cd", "1a", 0, 0, 0], ["Ga", "1a", 0.2191, 0.7343, 0.4798], ["Al", "1a", 0.4758, 0.5206, -0.0008], ["Te", "1a", 0.5917, 0.1455, 0.695], ["S", "1a", 0.1258, 0.6125, 0.7376], ["S", "1a", 0.3705, 0.4158, 0.2554], ["S", "1a", 0.8503, 0.8448, 0.2524]], "relaxed_in": "r²SCAN+rVV10", "starting_structure": "a calculated one from the Open Quantum Materials Database"}, "values": {"refractive_index_at_long_wavelengths": 2.4, "electronic_permittivity": 5.77, "refractive_index_at_589_nm": 2.54, "refractive_index_at_589_nm_by_polarisation": {"at 26° from c": 2.52, "at 13° from a": 2.53, "at 24° from b": 2.58}, "birefringence_at_long_wavelengths": 0.053, "birefringence_at_589_nm": 0.063, "abbe_number": 13, "onset_of_direct_absorption_at_1_per_μm_eV": 3.23, "onset_above_band_gap_eV": 0.2, "onset_of_direct_absorption_at_10_per_μm_eV": 3.72, "direct_absorption_at_589_nm_per_μm": 0, "efficiency_of_an_ideal_solar_cell_0.5_μm_thick_by_direct_absorption_percent": 2.8}, "ground_state": {"method": "r²SCAN+rVV10", "program": "dft", "energy_above_hull_meV_per_atom": 51, "magnetic_order": "none"}, "notes_on_the_results": {"notes": ["Every transition is moved up by 0.49 eV, which makes the least direct gap 3.05 eV, as in HSE06. The band gap in HSE06 is 3.03 eV, and without phonons nothing is absorbed between the two.", "The transition across r²SCAN+rVV10's least direct gap, at Γ, is allowed: its Kane energy 2|p|²/m is 2.51 eV, as a mean over polarisations.", "Some polarisation reaches 1 per μm at 3.08 eV, and at 3.39 eV all of them do, a spread of 0.31 eV. The first polarisation lies at 23° from c and the last at 38° from a, 83° apart.", "Up to 10 eV, the mean ε₂, smoothed by 0.1 eV, has a peak of 9.4 at 6.5 eV.", "Sunlight (AM1.5G) offers 1.7 mA/cm² above the band gap of 3.03 eV, of which a film 500 nm thick on a mirror, with no reflection at its front, absorbs 1.1. With only the radiative loss of a perfect absorber with that gap, a film's efficiency would be 2.8%.", "Spin–orbit coupling, which is left out, narrows the least direct gap by 0.07 eV, and may move the onsets by as much."]}, "run_times": {"this_property": ["HSE06 single point with band energies (7 atoms, 4×4×4 k-mesh, bands at 3 k-points): 34 s on 16 vCPUs (Intel Xeon).", "r²SCAN+rVV10 single point with independent-particle optics (7 atoms, 100 k-points, 68 bands, k·p interpolation between the k-points): 83 s on 4 vCPUs (Intel Xeon).", "r²SCAN+rVV10 single point with independent-particle optics (7 atoms, 100 k-points, 1 k-point for the optics, 15 empty bands): 56 s on 4 vCPUs (Intel Xeon).", "Together these used 18 vCPU-minutes."]}}